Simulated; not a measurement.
{"formula": "TlMgTiBr6", "space_group": "Cc", "property": "effective masses", "method": {"name": "r²SCAN+U+rVV10 without spin–orbit coupling or phonons, as the bare bands' conductivity masses, averaged over each edge's carriers at 300 K", "program": "The DFT code and BoltzTraP2 26.3.1"}, "notes": ["A carrier's mass is the harmonic mean over directions.", "The distance to the next band is the least at one k-point, among the states within 0.1 eV of the edge.", "A density-of-states mass is that of one band with both spins which would hold as many carriers.", "The moments are held in their order, which a real crystal may have lost at 300 K. Another order, even of nearly the same energy, can halve or double a heavy mass.", "These masses can depend strongly on the U, and with the same U two codes differed by a quarter in one of our tests. Real carriers in such a crystal may hop as small polarons, which are left out.", "Coordinates of k are in the reciprocal axes of the conventional cell.", "The remaining notes are on the crystal's structure and ground state.", "The crystal's structure is within 0.1 Å of space group P-31c.", "In our tests on five chlorides and bromides, the gap in r²SCAN with a U was up to 1.5 eV too narrow.", "r²SCAN+U+rVV10 can choose the wrong magnetic order, or give one to a crystal that really has none.", "A U can give moments to a compound with one d electron that really has none, as it does the metal SrVO₃, and VO₂, whose ions really pair.", "With a U, an order of the d orbitals can distort a crystal far more than it really does."], "caution": "Some of these results are doubtful; see the notes after them.", "structure": {"cell": {"a": 6.832, "b": 11.844, "c": 14.054, "beta": 90.09}, "sites": [["Tl", "4a", 0, 0.0005, 0], ["Mg", "4a", 0.0058, 0.335, 0.75], ["Ti", "4a", 0.0016, 0.3329, 0.25], ["Br", "4a", 0.126, 0.4968, 0.1408], ["Br", "4a", 0.1837, 0.1876, 0.1438], ["Br", "4a", 0.1944, 0.1849, 0.6428], ["Br", "4a", 0.3118, 0.3142, 0.3566], ["Br", "4a", 0.3187, 0.3111, 0.8593], ["Br", "4a", 0.3748, 0.0049, 0.8567]], "relaxed_in": "r²SCAN+U+rVV10 (U = 1.4 eV on Ti)", "starting_structure": "a calculated one from the Alexandria database"}, "values": {"electron_mass_mₑ": 8.2, "electron_masses_by_direction_mₑ": {"along b": 5.9, "at 9° from a": 9.0, "at 9° from the normal to the ab plane": 12}, "electron_density_of_states_mass_mₑ": 3.5, "effective_density_of_conduction_states_at_300_K_per_cm3": 1.7e+20, "conduction_bottom_at": "zone-boundary point k = (0, 1, 0)", "distance_to_the_next_conduction_band_of_its_spin_eV": 0.0, "distance_to_the_conduction_bottom_of_the_other_spin_eV": 0.64, "hole_mass_mₑ": 9.1, "hole_masses_by_direction_mₑ": {"along b": 4.7, "at 16° from a": 12, "at 16° from the normal to the ab plane": 35}, "hole_density_of_states_mass_mₑ": 5.9, "effective_density_of_valence_states_at_300_K_per_cm3": 3.6e+20, "valence_top_at": "zone-boundary point k = (0, 1, 0)", "distance_to_the_next_valence_band_of_its_spin_eV": 0.0, "distance_to_the_valence_top_of_the_other_spin_eV": 0.48}, "ground_state": {"method": "r²SCAN+U+rVV10", "program": "dft", "energy_above_hull_meV_per_atom": 35, "magnetic_order": "ferromagnetic", "kind_of_order_is_decided_in_this_method": false}, "notes_on_the_results": {"notes": ["The remaining notes are on the crystal's structure and ground state.", "The crystal's relaxation began in space group P-31c with 18 atoms in the primitive cell, and didn't keep that symmetry.", "The magnetic order is undecided, since the lowest states are too close to rank with confidence.", "The gap depends on the order: in r²SCAN+U+rVV10 and on the same k-points, another state, with opposed spins and no net moment, has a gap that is 0.15 eV wider."], "on_the_method": {"known_error": "We have no test on magnets or on bands as narrow as its electrons' and holes', whose masses depend strongly on the functional and the U, and whose real carriers often hop as small polarons."}}, "run_times": {"this_property": ["r²SCAN+U+rVV10 single point with band energies, 5 runs (18 atoms, 80 k-points, spin-polarised): from 46 s (bands at 21 k-points) to 5.8 min (bands at 320 k-points) on 16 vCPUs (Intel Xeon), summing to 15 min.", "BoltzTraP2, band interpolation and Boltzmann transport (18 atoms, 8 bands, 223 irreducible k-points): 6 s on 4 vCPUs (AMD EPYC).", "Together these used 4.1 vCPU-hours."]}}